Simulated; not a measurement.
{"formula": "V8Ga", "space_group": "I4/mmm", "property": "magnetic moments under pressure", "method": {"name": "r²SCAN, from cells of slightly less and more volume with the shape and atoms relaxed, at 0 K", "program": "dft", "known_error": "In our tests of r²SCAN on three strongly magnetic metals, the net moment's fall with pressure was within 12% of the measured one in two of them, but three times too small in YFe₂, and in 29 crystals whose d ln m/d ln V was 1 or more, another meta-GGA found no magnetic order in half, and typically differed by a factor of two in the rest."}, "caution": "The crystal's structure or ground state is in some doubt; see the notes after the results.", "structure": {"cell": {"a": 8.929, "c": 3.059}, "sites": [["V", "8h", 0.3297, 0.3297, 0], ["V", "8i", 0.3357, 0, 0], ["Ga", "2a", 0, 0, 0]], "relaxed_in": "r²SCAN", "starting_structure": "a calculated one from the Alexandria database"}, "values": {"log_moment_slope_with_log_volume": 10.0, "hydrostatic_bulk_modulus_GPa": 150}, "ground_state": {"method": "r²SCAN", "program": "dft", "energy_above_hull_meV_per_atom": 34, "magnetic_order": "antiferromagnetic"}, "notes_on_the_results": {"notes": ["With 2% less and more volume (steps of 0.02 in ln V), and the shape and atoms relaxed, in the same magnetic order, the pressure changes by +3.19 and −2.83 GPa, which is a bulk modulus of 150 GPa. Each 1% of volume changes a by 0.37% and c by 0.27%.", "The integral of the spin density's size, which is 0.53 μB per atom, changes by −19.43% when squeezed and by +20.76% when stretched, so d ln m/d ln V is 10.05.", "The remaining notes are on the crystal's structure and ground state.", "DFT often gives a metal weak moments that the real one lacks, so this one's may not be real.", "In its magnetic order, a distortion strains the crystal by up to 0.7% and shifts atoms by up to 0.01 Å, which is averaged out in the structure that is given."]}, "run_times": {"this_property": ["r²SCAN relaxation in a fixed cell, 9 runs (18 atoms, 384 k-points, spin-polarised): from 85 s (1 step) to 2.7 min (4 steps) on 16 vCPUs (AMD EPYC), summing to 19 min."]}}